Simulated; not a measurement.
{"series": "Permittivity and gap: perovskite SrTiO₃ with 4 Ca for Sr in 8 formula units, with its cations in a quasi-random order, as a (110) film under biaxial strain", "what_changes": "the strain", "about": "These values are gathered from the members' own records, and the series may have further members that aren't given here. A pair of members is compared in the methods that have both. The methods disagree on it if two put it in opposite orders, each by more than any stated margin, and it's otherwise too close to tell if one is within that margin. Signs are counted likewise. A percentage is null where the mean size is within the margin. Agreement between methods doesn't show that they're right.", "quantities": [{"quantity": "1000 over the static permittivity normal to the film", "methods_and_checks": ["DFT in VASP at 0 K, in small ordered cells, from structures that the learned potential PET-MAD proposed. Each functional has its own relaxations. A ferroelectric cell's permittivity is that of one frozen domain. So a dopant or strain that makes it more polar can lower it here, and yet raise it at room temperature, by bringing the Curie point nearer. No such permittivity has a check against measurements. Of the checks against measurements that bear on such cells, r²SCAN+rVV10 passed 2 and missed 4, as the members' records say. It missed the check of changes with doping and alloying. A doped cell is one arrangement in one shape of cell, either of which can decide the sign of a change. Undoped SrTiO₃ is slightly ferroelectric here in r²SCAN+rVV10 and PBEsol, but not in the LDA, so a change that undoes this can raise its permittivity. The real crystal isn't polar even when cold, because of its ions' quantum motion, which is left out here."], "members": [{"member": "−2%", "note": "As the cell repeats, its added Ca atoms form an endless network of sites under 4 Å apart. Its own record lists a doubt."}, {"member": "0%", "note": "As the cell repeats, its added Ca atoms form an endless network of sites under 4 Å apart. Its own record lists a doubt."}, {"member": "+2%", "note": "As the cell repeats, its added Ca atoms form an endless network of sites under 4 Å apart. Its own record lists a doubt."}]}, {"quantity": "1000 over the mean static permittivity", "methods_and_checks": ["DFT in VASP at 0 K, in small ordered cells, from structures that the learned potential PET-MAD proposed. Each functional has its own relaxations. A ferroelectric cell's permittivity is that of one frozen domain. So a dopant or strain that makes it more polar can lower it here, and yet raise it at room temperature, by bringing the Curie point nearer. No such permittivity has a check against measurements. Of the checks against measurements that bear on such cells, r²SCAN+rVV10 passed 2 and missed 4, as the members' records say. It missed the check of changes with doping and alloying. A doped cell is one arrangement in one shape of cell, either of which can decide the sign of a change. Undoped SrTiO₃ is slightly ferroelectric here in r²SCAN+rVV10 and PBEsol, but not in the LDA, so a change that undoes this can raise its permittivity. The real crystal isn't polar even when cold, because of its ions' quantum motion, which is left out here."], "members": [{"member": "−2%", "note": "As the cell repeats, its added Ca atoms form an endless network of sites under 4 Å apart. Its own record lists a doubt."}, {"member": "0%", "note": "As the cell repeats, its added Ca atoms form an endless network of sites under 4 Å apart. Its own record lists a doubt.", "r²SCAN+rVV10": 6.0}, {"member": "+2%", "note": "As the cell repeats, its added Ca atoms form an endless network of sites under 4 Å apart. Its own record lists a doubt.", "r²SCAN+rVV10": 9.0}]}, {"quantity": "the permittivity between fields of ±1 MV/cm normal to the film", "methods_and_checks": ["DFT in VASP at 0 K, in small ordered cells, from structures that the learned potential PET-MAD proposed. Each functional has its own relaxations. Of the checks against measurements that bear on such cells, r²SCAN+rVV10 passed none and missed 1, as the members' records say. A doped cell is one arrangement in one shape of cell, either of which can decide the sign of a change."], "members": [{"member": "−2%", "note": "As the cell repeats, its added Ca atoms form an endless network of sites under 4 Å apart. Its own record lists a doubt."}, {"member": "0%", "note": "As the cell repeats, its added Ca atoms form an endless network of sites under 4 Å apart. Its own record lists a doubt."}, {"member": "+2%", "note": "As the cell repeats, its added Ca atoms form an endless network of sites under 4 Å apart. Its own record lists a doubt."}]}, {"quantity": "the gap, in eV", "methods_and_checks": ["DFT in VASP at 0 K, in small ordered cells, from structures that the learned potential PET-MAD proposed. Each functional has its own relaxations, but for the hybrids and any G₀W₀, which are on the r²SCAN+rVV10 structures. Of the checks against measurements that bear on such cells, HSE06 passed 1 and missed none, as the members' records say. A doped cell is one arrangement in one shape of cell, either of which can decide the sign of a change."], "members": [{"member": "−2%", "note": "As the cell repeats, its added Ca atoms form an endless network of sites under 4 Å apart. Its own record lists a doubt.", "r²SCAN+rVV10": 2.56, "PBEsol": 2.17, "LDA": 2.18, "HSE06": 3.71, "dielectric-dependent hybrid": 3.69}, {"member": "0%", "note": "As the cell repeats, its added Ca atoms form an endless network of sites under 4 Å apart. Its own record lists a doubt.", "r²SCAN+rVV10": 2.46, "PBEsol": 2.08, "LDA": 2.09, "HSE06": 3.61, "dielectric-dependent hybrid": 3.6}, {"member": "+2%", "note": "As the cell repeats, its added Ca atoms form an endless network of sites under 4 Å apart. Its own record lists a doubt.", "r²SCAN+rVV10": 2.59, "PBEsol": 2.24, "LDA": 2.13, "HSE06": 3.74, "dielectric-dependent hybrid": 3.78}], "agreement": {"margin": 0.02, "all methods": {"on_each_member's_sign": {"agree": 3, "disagree": 0}, "on_each_pair's_order": {"agree": 2, "disagree": 1}}, "PBEsol against r²SCAN+rVV10": {"on_each_member's_sign": {"agree": 3, "disagree": 0}, "on_each_pair's_order": {"agree": 3, "disagree": 0}, "mean_difference": -0.373, "mean_absolute_difference_as_percent_of_the_mean_size": 14.7, "mean_absolute_difference_in_changes_between_members_as_percent_of_their_mean_size": 30.8}, "LDA against r²SCAN+rVV10": {"on_each_member's_sign": {"agree": 3, "disagree": 0}, "on_each_pair's_order": {"agree": 2, "disagree": 1}, "mean_difference": -0.403, "mean_absolute_difference_as_percent_of_the_mean_size": 15.9, "mean_absolute_difference_in_changes_between_members_as_percent_of_their_mean_size": 69.2}, "HSE06 against r²SCAN+rVV10": {"on_each_member's_sign": {"agree": 3, "disagree": 0}, "on_each_pair's_order": {"agree": 3, "disagree": 0}, "mean_difference": 1.15, "mean_absolute_difference_as_percent_of_the_mean_size": 45.3, "mean_absolute_difference_in_changes_between_members_as_percent_of_their_mean_size": 0.0}, "dielectric-dependent hybrid against r²SCAN+rVV10": {"on_each_member's_sign": {"agree": 3, "disagree": 0}, "on_each_pair's_order": {"agree": 3, "disagree": 0}, "mean_difference": 1.15, "mean_absolute_difference_as_percent_of_the_mean_size": 45.5, "mean_absolute_difference_in_changes_between_members_as_percent_of_their_mean_size": 46.2}}}]}